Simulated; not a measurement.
{"formula": "Sc2S2ICl", "space_group": "Pmm2", "property": "spin–orbit splittings at the band edges", "method": {"name": "r²SCAN with spin–orbit coupling", "program": "dft", "known_error": "In our tests on 11 semiconductors with no atom heavier than tellurium, r²SCAN's split-off energies were typically 5% under the measured ones (in Carrier and Wei, arXiv:cond-mat/0403409), while its gaps are usually too narrow, and its spin splittings have had only one test against measurement (Sakano et al., arXiv:1205.3005)."}, "notes": ["The bands, and so the gap, were made self-consistent with spin–orbit coupling, with no atom moved.", "Coordinates of k are in the reciprocal axes of the conventional cell.", "The remaining notes are on the crystal's structure and ground state.", "The gap in r²SCAN+rVV10 is typically 20 to 30% too narrow, by our tests.", "With spin–orbit coupling a gap in r²SCAN+rVV10 is usually too narrow, so it needn't be nearer the real one than the gap without."], "caution": "Some of these results are doubtful; see the notes after them.", "values": {"r²SCAN_gap_without_the_coupling_eV": 1.93, "r²SCAN_gap_with_the_coupling_eV": 1.83, "valence_top_at": "Γ", "conduction_bottom_at": "near k = (0.5, 0.08, 0)", "valence_spin_splitting_meV": 0, "valence_spin_splitting_coefficient_α_eV_Å": "under 0.05", "conduction_spin_splitting_meV": 4}, "structure": {"cell": {"a": 3.788, "b": 5.084, "c": 8.148}, "sites": [["Sc", "1a", 0, 0, 0], ["Sc", "1d", 0.5, 0.5, 0.2504], ["S", "1b", 0, 0.5, 0.0368], ["S", "1c", 0.5, 0, 0.2163], ["I", "1b", 0, 0.5, 0.5123], ["Cl", "1c", 0.5, 0, 0.7955]], "relaxed_in": "r²SCAN+rVV10", "starting_structure": "a calculated one, made by putting other elements into a structure from the Materials Project or the Crystallography Open Database and relaxing it with the learned potential PET-OMat"}, "ground_state": {"method": "r²SCAN+rVV10", "program": "dft", "energy_above_hull_meV_per_atom": 9, "magnetic_order": "none"}, "notes_on_the_results": {"notes": ["Without the coupling, the valence edge at Γ has three levels within 597 meV. With it, the second pair of levels there lies 459 meV lower than the first, and the third 824 meV lower. The closest fit to one threefold level has a split-off energy of 441 meV. That doesn't count as a value, since levels so far apart may be unrelated, and fit by chance.", "Without the coupling, the conduction edge isn't a threefold level that lies clear of the other bands, so it gets no split-off energy.", "Spins at the valence edge: the band's two branches lie within 1 meV of each other. Near Γ they have no splitting that is linear in k, or one with a coefficient under 0.05 eV Å. The fit gives about 0.036, which is too small to be resolved here.", "Spins at the conduction edge: the band's two branches lie 3.8 meV apart. The edge lies 0.103 Å⁻¹ from the zone-boundary point k = (0.5, 0, 0), where time reversal makes them meet, and 15 meV lower than the band there. That is more than the splitting, so the edge has been moved by something else, and no linear coefficient describes it."]}, "run_times": {"this_property": ["r²SCAN single point, 2 runs (6 atoms): 6 s (60 k-points) and 12 s (252 k-points) on 4 vCPUs (Intel Xeon).", "r²SCAN single point with band energies, 3 runs (6 atoms, 60 k-points): from 8 s (bands at 18 k-points) to 10 s (bands at 91 k-points) on 4 vCPUs, summing to 26 s.", "r²SCAN+SOC single point with band energies (6 atoms, 60 k-points, with a search for the band edges over many further k-points): 17 s on 16 vCPUs (AMD EPYC).", "Together these used 7.5 vCPU-minutes."]}}